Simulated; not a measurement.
{"formula": "AlTiV2O6", "space_group": "R3", "property": "magnetic ground state among collinear orders", "method": {"name": "r²SCAN+U (U = 1.4 eV on Ti and 1 eV on V)", "program": "dft", "known_error": "On oxides and halides with a U in our tests, it told rightly whether a magnet has a net moment or is an antiferromagnet in 158 of 184, missed measured ordered moments by 0.3 μB on average, and gave an order to 10 of 11 that really have none. Its competing phases and elements may have used any of our builds. Put on one zero, their energies agreed within 0.13 meV per atom in nine of ten, but about one magnetic run in fifty ended in another state."}, "notes": ["The moments are spins alone, and a site's is that within a sphere whose radius is about 0.4 of its atom's shortest bond.", "A label such as V1 counts that element's sites, in the structure's order.", "In our tests on oxides, the gap in r²SCAN with a U missed measured ones by 0.5 eV on average, and was about as often too wide as too narrow."], "caution": "Some of these results are doubtful; see the notes after them.", "values": {"magnetic_order": "antiferromagnetic", "kind_of_order_is_decided_in_this_method": true, "net_moment_μB_per_formula_unit": 0.0, "site_moments_μB": {"Ti": [0.14, -0.14], "V1": [1.97, -1.97], "V2": [1.57, -1.57]}, "list_of_orders": [{"order": "the ground state's order (spins opposed in none of the V1–V2 pairs at 3.66 Å and all at 3.71 Å)", "energy_meV_per_magnetic_atom": -6.2}, {"order": "parallel spins", "energy_meV_per_magnetic_atom": 0}, {"order": "spins opposed in 1/3 of the V1–V2 pairs at 3.66 Å and 2/3 at 3.71 Å", "energy_meV_per_magnetic_atom": 5.4}, {"order": "spins opposed in 1/3 of the V1–V2 pairs at 3.66 Å and 1/3 at 3.71 Å", "energy_meV_per_magnetic_atom": 8.0}, {"order": "spins opposed in all of the V1–V2 pairs at 3.66 Å and all at 3.71 Å", "energy_meV_per_magnetic_atom": 31}]}, "structure": {"cell": {"a": 4.993, "c": 13.724}, "sites": [["Al", "3a", 0, 0, 0], ["Ti", "3a", 0, 0, 0.4981], ["V", "3a", 0, 0, 0.2028], ["V", "3a", 0, 0, 0.7001], ["O", "9b", 0.0129, 0.3776, 0.2695], ["O", "9b", 0.0207, 0.6492, 0.7636]], "relaxed_in": "r²SCAN+U (U = 1.4 eV on Ti and 1 eV on V)", "starting_structure": "a calculated one from the Alexandria database"}, "ground_state": {"method": "r²SCAN+U", "program": "dft", "energy_above_hull_meV_per_atom": 46}, "notes_on_the_results": {"notes": ["By their coarse meshes of k-points, the list's energies can be several meV off.", "Spins are parallel out to 3.66 Å, and opposed in all of the V1–V2 pairs at 3.70 Å and in none of the V1–V1 pairs at 4.99 Å. The spins form (001) layers 2.3 Å apart, two up and two down.", "This is the lowest state found from nine collinear starts. The list's distances and energies, per V, are from rougher runs with fewer k-points, on the structure relaxed from parallel spins. With the two compared states relaxed and with the full k-points, this state lies 6.6 meV per V below parallel spins. The list leaves out further states, from +17.3 up.", "The electrons with a U may settle in several states, and this is the lowest that a search found in this cell."]}}